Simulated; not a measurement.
{"formula": "LiBaMnS3", "space_group": "P2_1/m", "property": "relaxed structure and formation energy", "method": {"name": "r²SCAN", "program": "dft", "known_error": "On compounds other than oxides and halides in our tests, it missed measured formation enthalpies by 0.06 eV per atom and volumes by 1.6% on average. Its competing phases and elements may have used any of our builds. Put on one zero, their energies agreed within 0.13 meV per atom in nine of ten, but about one magnetic run in fifty ended in another state."}, "notes": ["A learned potential took the relaxation's first steps, and DFT finished it. No distortion of lower symmetry was looked for, except any that an order of spins or orbitals brings, so the crystal may be unstable against one.", "The hull is built from a list of measured and predicted phases of these elements, in the same method. Most of those were relaxed by a learned potential and then loosely by DFT, which in a few left the potential's cell as it was.", "In our tests the cohesive energies of 22 transition metals missed by 0.4 eV per atom on average, and a compound carries its elements' errors in proportion.", "A label such as S1 counts that element's sites, in the structure's order.", "Our list of phases has no other structure of this formula, so none was compared.", "Its gap is called direct or indirect in the zone of the magnetic cell, which is twice as large as the crystal's primitive cell and folds its bands.", "r²SCAN can choose the wrong magnetic order, or give one to a crystal that really has none."], "caution": "Some of these results are doubtful; see the notes after them.", "structure": {"cell": {"a": 6.532, "b": 6.497, "c": 6.899, "beta": 117.03}, "sites": [["Li", "2e", 0.0373, 0.25, 0.1401], ["Ba", "2e", 0.7169, 0.25, 0.5004], ["Mn", "2e", 0.4379, 0.25, 0.9073], ["S", "2e", 0.2111, 0.25, 0.5214], ["S", "4f", 0.2908, 0.0002, 0.0556]], "relaxed_in": "r²SCAN", "before_relaxation": {"source": "a calculated one from the Alexandria database", "space_group": "Cmcm", "cell": {"a": 6.594, "b": 12.436, "c": 6.528}, "sites": [["Li", "4c", 0, 0.0676, 0.25], ["Ba", "4c", 0, 0.7298, 0.25], ["Mn", "4c", 0, 0.449, 0.25], ["S", "4c", 0, 0.2586, 0.25], ["S", "8e", 0.2629, 0, 0]]}}, "values": {"formation_energy_eV_per_atom": -1.571, "energy_above_hull_meV_per_atom": 29, "cohesive_energy_eV_per_atom": 4.19, "band_gap_eV": 0.6, "gap_is_direct": true, "least_direct_gap_eV": 0.6, "density_g_per_cm3": 3.76, "volume_Å3_per_atom": 21.74, "magnetic_order": "antiferromagnetic", "kind_of_order_is_decided_in_this_method": true, "net_moment_μB_per_formula_unit": 0.0, "dimensions_of_bonding": 3, "is_polar": false, "nearest_neighbours_Å": {"Mn–S": 2.33, "Li–S": 2.34, "Ba–S": 3.16}, "neighbours": {"Li": "5 S (1 at 2.34, 2 at 2.54 and 2 at 2.57 Å) [LiS₅ square pyramid]", "Ba": "8 S at 3.16 to 3.49 Å [2 more S at 4.15 Å]", "Mn": "5 S (2 at 2.33, 2 at 2.34 and 1 at 2.39 Å) [MnS₅ square pyramid]", "S1": "1 Li at 2.34 Å, 1 Mn at 2.39 Å and 4 Ba (1 at 3.16, 2 at 3.30 and 1 at 3.37 Å)", "S2": "2 Mn at 2.33 and 2.34 Å, 2 Li at 2.54 and 2.57 Å and 2 Ba at 3.47 and 3.49 Å"}, "shortest_distances_of_other_pairs_Å": {"Mn–Mn": 3.45, "Li–Mn": 3.49, "Ba–Mn": 3.64, "Li–Li": 3.7, "Li–Ba": 3.91}, "lowest_mixture_of_other_formulas": [{"formula": "BaMnS3", "space_group": "Pnma", "share_of_atoms": 0.417, "formation_energy_eV_per_atom": -1.486, "structure_is_from": "OQMD"}, {"formula": "BaMnS2", "space_group": "Pnma", "share_of_atoms": 0.333, "formation_energy_eV_per_atom": -1.811, "structure_is_from": "the Materials Project"}, {"formula": "Li2S", "space_group": "Fm-3m", "share_of_atoms": 0.25, "formation_energy_eV_per_atom": -1.511, "structure_is_from": "the Materials Project"}], "energy_above_that_mixture_meV_per_atom": 29}, "notes_on_the_results": {"notes": ["The crystal's relaxation began in space group Cmcm with 12 atoms in the primitive cell, and didn't keep that symmetry.", "Through its 5 S, Li shares a face with 1 Ba, edges with 2 Li, 3 Ba and 2 Mn, and corners with 3 Ba and 5 Mn. Through its 8 S, Ba shares faces with 1 Li, 2 Ba and 1 Mn, edges with 3 Li, 2 Ba and 3 Mn, and corners with 3 Li, 4 Ba and 3 Mn. Through its 5 S, Mn shares a face with 1 Ba, edges with 2 Li, 3 Ba and 2 Mn, and corners with 5 Li and 3 Ba.", "The formation energy is relative to bcc Li, bcc Ba, antiferromagnetic δ-Mn (lower in r²SCAN than its usual form) and orthorhombic S₈.", "Without a U, the gap in r²SCAN of a compound with moments on an open d shell can be several times too narrow."]}, "run_times": {"relaxation_and_ground_state": ["The learned potential PET-OMat, first guess at the structure, which DFT may not use (12 atoms): 9 s on 4 vCPUs (AMD EPYC).", "r²SCAN single point, 5 runs (12 atoms, spin-polarised): from 20 s (36 k-points) to 47 s (128 k-points, light settings) on 4 vCPUs (Intel Xeon), summing to 2.9 min.", "r²SCAN single point, 22 runs (spin-polarised): from 4 s (12 atoms, 160 k-points, light settings) to 48 s (24 atoms, 168 k-points) on 16 vCPUs, summing to 6.0 min.", "r²SCAN relaxation, 3 runs (spin-polarised): from 11 s (12 atoms, 144 k-points, 9 steps) to 60 s (24 atoms, 90 k-points, 6 steps) on 16 vCPUs, summing to 85 s.", "r²SCAN single point with band energies, 6 runs (24 atoms, 90 k-points, spin-polarised): from 14 s (bands at 10 k-points) to 28 s (bands at 24 k-points) on 16 vCPUs, summing to 2.1 min.", "Together these used 2.7 vCPU-hours."]}}